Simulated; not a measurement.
{"material": "amorphous SiO₂/largely crystalline HfO₂ with an oxide layer of 75% Dy and 25% Ce", "family": "dipole layers between amorphous silica and largely crystalline hafnia", "design": {"dopant": "Ce", "codopant": "Dy", "share": 75}, "added_cations_1e14_per_cm2": {"Ce": 1.81, "Dy": 5.44}, "method": "Learned potentials made this structure. NEP89 quenched the two films, and PET-MAD relaxed them, and then, with every mass set to 25 u, melted the middle of the stack at 5000 K, held it at 3200 K for 4.5 ps, cooled it to 1400 K in 9 ps and then to 100 K, and relaxed it. r²SCAN in our DFT code at 500 eV (PAW, Γ point, dipole correction) then relaxed it for up to 12 steps, towards 0.12 eV/Å. Atoms tagged 0 stayed where the potentials put them, and those tagged 2 moved as one body. The undoped stacks' and crystalline oxides' values were calculated beforehand in our DFT code, with the same PAW files. A threshold shift is the vacuum step of a blank, which is the same stack with a layer of HfO₂, less this stack's. The learned potential is poor for open 4f shells, so it melted Y in place of Dy, and only the DFT relaxation tells the two apart. There Dy is trivalent, with its 4f electrons held in the core, so their levels are left out of the gap.", "check_against_measurements": "This method missed its check: for six elements, differences between mean shifts were 0.32 V off, where 0.25 was allowed and predicting no change gives 0.44. That supports a large change's direction, and not its size. The other quantities are unchecked. No measured shift was compared for Ce. Measured with Dy alone, in other stacks: about −0.25 V from a 1 nm cap, of which an unknown share reached the interface (Van Elshocht et al., Journal of Vacuum Science and Technology B 27, 209, 2009).", "limits": "There is no silicon channel, gate metal or fixed charge, and the layer was put at the interface by hand. The potentials have no explicit long-range electrostatics. PET-MAD's energies favour large dipoles more than r²SCAN's do, so it probably exaggerates differences between layers. The slab's free faces can set its gap. The melt's height is fixed by an assumed volume for each oxide, which the added thickness mostly repeats.", "note": "This is one small glass. Its step scatters from glass to glass by 0.6 to 1.2 V, depending on the layer, so only the mean of many is a prediction. A state's shares are as our DFT code divides it among the atoms, and another division would give other shares.", "caution": "Some of these results are doubtful; see the notes after them.", "zero_of_the_shifts": "The blank only adds HfO₂ to HfO₂, which should shift nothing, yet its vacuum step lies 0.26 ± 0.05 V from that of the stack with no layer, for an unknown cause. So the zero of these shifts is unsure by about that much, and those from the blank were mostly more negative than the measured ones.", "threshold_shift_of_all_cells_V": {"mean": -0.515, "standard_error": 0.065, "cells": 123, "mean_from_the_stack_with_no_layer": -0.246}, "r2SCAN": {"vacuum_step_hafnia_less_silica_eV": -1.18, "slab_gap_eV": 0.901, "highest_filled_state_shares": {"O": 0.95, "Si": 0.01, "Hf": 0.02, "Ce": 0.0, "Dy": 0.02}, "lowest_empty_state_shares": {"O": 0.04, "Si": 0.0, "Hf": 0.0, "Ce": 0.95, "Dy": 0.0}, "threshold_shift_V": -0.37, "largest_force_left_eV_per_angstrom": 1.267, "dopants": {"Ce": {"effective_coordination_number": 4.39, "oxygen_bond_angstrom": 2.207, "share_of_its_oxygens_on_Si": 0.44, "share_of_its_oxygens_on_Hf": 0.56}, "Dy": {"effective_coordination_number": 5.59, "oxygen_bond_angstrom": 2.282, "share_of_its_oxygens_on_Si": 0.5, "share_of_its_oxygens_on_Hf": 0.5}}, "Si_O_Si_bridges": 38, "oxygens_on_one_Si": 20, "O_O_bonds": 0}, "structure_from_the_learned_potentials": {"cell_angstrom": [10.5, 10.5, 29.0], "elements": "O O Si O O O O O O O Si O O O Si Si O O Si Si O O Si Si O O Si O Si Si O Si Si Si Si Si O Si Si O Si O Si O O O O O Si O O O O O O Si O O O O O O O Si O O Si O O O O O Hf O O Hf O O O O O Hf Hf Hf O Hf O O O O Hf O O O Hf O O Hf Hf O O O O O O O Hf O O O Hf Hf Hf O O O O O O O O Hf O O O Hf Hf Hf O Hf O Hf O O Hf O O O O Hf Hf Hf O O Ce O Dy O O O O Dy Ce O Dy Dy O O O O O O Dy O Dy", "tags": "010111010010110100001001011111000111000000000101000011110111110111111000211212212211112222212211112211211212211121122121221121121222211211221221111111111111111111111", "positions_angstrom": [[8.918, 8.432, 8.206], [7.812, 7.072, 15.836], [9.775, 1.052, 6.972], [6.674, 9.407, 9.403], [2.425, 7.861, 12.478], [4.197, 10.05, 9.48], [4.837, 8.443, 7.804], [5.123, 8.332, 11.848], [6.283, 1.078, 8.42], [0.777, 1.049, 6.385], [6.07, 7.263, 11.07], [5.702, 6.305, 5.375], [3.033, 0.859, 12.679], [5.114, 6.693, 9.846], [7.134, 6.383, 6.247], [7.416, 8.501, 16.492], [3.78, 4.45, 5.12], [2.109, 9.531, 5.26], [1.842, 8.138, 6.101], [5.511, 2.351, 7.774], [8.925, 9.744, 10.556], [2.535, 3.349, 7.074], [4.111, 5.93, 5.771], [8.862, 3.55, 10.289], [6.579, 3.515, 7.551], [2.533, 5.732, 13.844], [9.19, 0.696, 11.212], [0.167, 4.083, 15.396], [1.384, 7.518, 17.582], [8.11, 8.728, 9.604], [4.159, 5.885, 7.395], [8.142, 3.76, 7.273], [2.794, 3.078, 8.643], [2.196, 2.185, 13.183], [1.417, 4.252, 10.922], [1.497, 6.577, 12.883], [8.94, 2.442, 6.672], [2.239, 0.499, 5.958], [9.228, 8.556, 6.615], [8.087, 7.658, 5.846], [5.133, 6.892, 8.238], [8.111, 5.044, 6.248], [3.501, 2.99, 5.809], [4.367, 2.756, 8.842], [4.866, 2.257, 6.3], [8.415, 2.0, 10.56], [2.849, 6.98, 5.452], [5.738, 3.657, 12.544], [3.508, 9.333, 8.133], [3.264, 0.193, 7.239], [6.653, 6.576, 7.79], [2.259, 8.384, 7.67], [7.609, 7.458, 10.523], [1.284, 5.736, 11.506], [2.141, 3.228, 11.93], [0.849, 0.695, 9.509], [0.204, 7.961, 6.158], [2.299, 4.324, 9.554], [5.604, 0.749, 11.187], [6.508, 2.883, 17.086], [1.713, 9.845, 9.649], [8.032, 4.431, 11.371], [8.663, 4.085, 8.784], [5.744, 0.18, 9.702], [0.284, 0.947, 11.016], [10.415, 3.706, 10.668], [6.949, 4.679, 12.555], [1.878, 1.859, 9.116], [6.154, 9.375, 15.958], [9.102, 10.183, 6.363], [2.8, 1.732, 5.027], [9.939, 0.973, 8.592], [10.374, 8.069, 23.546], [5.129, 0.108, 20.387], [8.422, 5.422, 20.293], [6.873, 2.821, 23.549], [1.68, 5.264, 20.373], [1.626, 4.115, 23.921], [3.374, 1.346, 22.159], [5.27, 8.232, 19.727], [10.372, 9.321, 21.963], [3.374, 2.82, 23.547], [4.793, 1.947, 17.861], [10.315, 5.033, 19.496], [0.465, 7.17, 18.99], [7.024, 0.799, 16.139], [8.624, 1.676, 23.973], [3.374, 6.597, 22.161], [6.875, 6.596, 22.161], [8.622, 9.364, 23.921], [8.624, 5.484, 22.448], [3.494, 3.428, 17.592], [10.375, 6.599, 22.157], [1.623, 1.674, 23.971], [10.102, 8.744, 20.019], [4.838, 2.835, 19.679], [1.145, 4.04, 18.298], [10.173, 3.266, 17.131], [3.374, 8.07, 23.548], [5.123, 1.674, 23.972], [1.657, 6.203, 16.715], [1.519, 10.099, 20.293], [10.373, 1.347, 22.16], [9.368, 5.079, 17.59], [0.636, 1.534, 17.709], [5.124, 6.924, 23.973], [10.485, 10.399, 16.579], [6.873, 9.32, 21.964], [10.373, 4.071, 21.966], [7.021, 1.744, 14.396], [6.887, 9.786, 19.689], [3.58, 9.864, 16.27], [6.875, 8.069, 23.548], [1.724, 2.274, 20.229], [3.721, 0.233, 18.236], [5.12, 4.115, 23.921], [8.62, 4.116, 23.923], [5.398, 5.435, 20.382], [6.874, 1.347, 22.161], [3.799, 8.447, 15.027], [8.626, 6.924, 23.973], [5.124, 0.234, 22.448], [8.745, 0.198, 20.363], [8.524, 9.708, 16.154], [3.373, 4.07, 21.963], [3.541, 9.444, 19.769], [6.712, 6.772, 19.677], [1.622, 0.234, 22.445], [6.641, 5.443, 18.182], [5.123, 5.484, 22.448], [5.123, 9.364, 23.921], [8.622, 0.235, 22.448], [6.873, 4.069, 21.965], [2.675, 8.428, 18.012], [2.858, 3.721, 19.668], [1.622, 9.365, 23.919], [4.835, 1.001, 15.946], [9.382, 2.967, 19.284], [3.374, 9.319, 21.964], [10.374, 2.82, 23.549], [0.086, 1.324, 19.627], [1.623, 5.485, 22.448], [1.622, 6.924, 23.973], [7.784, 4.589, 13.989], [6.663, 4.941, 16.13], [4.837, 5.435, 15.365], [10.034, 6.338, 15.585], [8.282, 8.094, 20.24], [0.132, 6.862, 13.652], [3.214, 2.812, 14.281], [9.144, 1.672, 16.074], [3.13, 9.598, 11.42], [9.174, 2.493, 13.91], [0.689, 1.939, 13.722], [4.317, 7.013, 13.658], [5.167, 1.767, 13.15], [10.131, 9.978, 18.507], [8.857, 0.732, 12.777], [7.218, 8.327, 18.1], [6.671, 0.648, 18.229], [0.294, 8.287, 16.622], [6.249, 6.168, 12.32], [6.868, 3.693, 19.729], [1.79, 10.45, 15.801], [2.747, 4.493, 15.683]]}, "structure_after_r2SCAN": {"cell_angstrom": [10.5, 10.5, 29.0], "elements": "O O Si O O O O O O O Si O O O Si Si O O Si Si O O Si Si O O Si O Si Si O Si Si Si Si Si O Si Si O Si O Si O O O O O Si O O O O O O Si O O O O O O O Si O O Si O O O O O Hf O O Hf O O O O O Hf Hf Hf O Hf O O O O Hf O O O Hf O O Hf Hf O O O O O O O Hf O O O Hf Hf Hf O O O O O O O O Hf O O O Hf Hf Hf O Hf O Hf O O Hf O O O O Hf Hf Hf O O Ce O Dy O O O O Dy Ce O Dy Dy O O O O O O Dy O Dy", "tags": "010111010010110100001001011111000111000000000101000011110111110111111000211212212211112222212211112211211212211121122121221121121222211211221221111111111111111111111", "positions_angstrom": [[8.918, 8.432, 8.206], [8.051, 7.509, 15.538], [9.775, 1.052, 6.972], [6.744, 9.469, 9.46], [2.519, 7.98, 12.155], [4.237, 10.073, 9.448], [4.837, 8.443, 7.804], [5.221, 8.471, 11.694], [6.283, 1.078, 8.42], [0.777, 1.049, 6.385], [6.1, 7.33, 10.983], [5.702, 6.305, 5.375], [3.042, 1.08, 12.714], [5.125, 6.673, 9.833], [7.134, 6.383, 6.247], [7.759, 8.958, 16.208], [3.78, 4.45, 5.12], [2.109, 9.531, 5.26], [1.842, 8.138, 6.101], [5.511, 2.351, 7.774], [9.012, 9.72, 10.584], [2.535, 3.349, 7.074], [4.111, 5.93, 5.771], [8.789, 3.538, 10.284], [6.579, 3.515, 7.551], [2.566, 5.997, 13.675], [9.294, 0.664, 11.235], [0.422, 4.578, 15.097], [1.729, 8.063, 17.24], [8.162, 8.744, 9.613], [4.159, 5.885, 7.395], [8.142, 3.76, 7.273], [2.794, 3.078, 8.643], [2.186, 2.29, 13.38], [1.329, 4.281, 10.969], [1.547, 6.776, 12.646], [8.94, 2.442, 6.672], [2.239, 0.499, 5.958], [9.228, 8.556, 6.615], [8.087, 7.658, 5.846], [5.133, 6.892, 8.238], [8.111, 5.044, 6.248], [3.501, 2.99, 5.809], [4.367, 2.756, 8.842], [4.866, 2.257, 6.3], [8.445, 1.972, 10.649], [2.849, 6.98, 5.452], [5.62, 3.803, 12.588], [3.508, 9.333, 8.133], [3.264, 0.193, 7.239], [6.653, 6.576, 7.79], [2.259, 8.384, 7.67], [7.65, 7.449, 10.467], [1.255, 5.823, 11.368], [1.797, 3.32, 12.168], [0.885, 0.674, 9.464], [0.204, 7.961, 6.158], [2.267, 4.237, 9.643], [5.528, 0.793, 11.198], [6.802, 3.355, 16.764], [1.788, 9.857, 9.621], [7.85, 4.405, 11.274], [8.663, 4.085, 8.784], [5.756, 0.208, 9.721], [0.364, 0.971, 10.978], [10.299, 3.768, 10.767], [6.854, 4.776, 12.499], [1.882, 1.844, 9.053], [6.396, 9.775, 15.84], [9.102, 10.183, 6.363], [2.8, 1.732, 5.027], [9.939, 0.973, 8.592], [10.762, 8.58, 23.209], [5.512, 0.585, 20.063], [8.812, 5.921, 19.966], [7.262, 3.332, 23.211], [2.07, 5.777, 20.019], [2.015, 4.626, 23.583], [3.762, 1.857, 21.822], [5.677, 8.716, 19.389], [10.76, 9.832, 21.625], [3.762, 3.331, 23.209], [5.144, 2.408, 17.617], [10.712, 5.516, 19.148], [0.841, 7.709, 18.645], [7.339, 1.23, 15.896], [9.012, 2.187, 23.636], [3.762, 7.108, 21.824], [7.263, 7.107, 21.823], [9.01, 9.876, 23.583], [9.012, 5.995, 22.111], [3.889, 3.919, 17.357], [10.763, 7.11, 21.82], [2.011, 2.185, 23.634], [10.492, 9.291, 19.655], [5.242, 3.309, 19.402], [1.457, 4.556, 17.877], [10.354, 3.771, 16.787], [3.762, 8.581, 23.211], [5.512, 2.185, 23.635], [1.95, 6.738, 16.385], [1.892, 10.609, 19.934], [10.762, 1.858, 21.823], [9.658, 5.602, 17.288], [0.928, 2.086, 17.265], [5.513, 7.435, 23.635], [10.88, 10.943, 16.105], [7.261, 9.831, 21.627], [10.761, 4.582, 21.629], [7.287, 2.018, 14.046], [7.284, 10.267, 19.397], [4.067, 10.198, 15.989], [7.263, 8.58, 23.21], [2.12, 2.786, 19.826], [4.124, 0.685, 17.94], [5.508, 4.626, 23.584], [9.009, 4.627, 23.585], [5.79, 5.932, 20.047], [7.262, 1.858, 21.824], [4.164, 9.246, 14.249], [9.014, 7.435, 23.636], [5.512, 0.745, 22.11], [9.154, 0.696, 20.009], [8.82, 10.173, 15.793], [3.762, 4.581, 21.626], [3.944, 9.91, 19.448], [7.143, 7.267, 19.368], [2.011, 0.745, 22.108], [7.022, 5.906, 17.884], [5.512, 5.995, 22.111], [5.511, 9.875, 23.584], [9.011, 0.746, 22.11], [7.262, 4.58, 21.628], [3.118, 8.851, 17.634], [3.277, 4.239, 19.377], [2.01, 9.876, 23.582], [5.175, 1.459, 15.624], [9.736, 3.466, 18.963], [3.762, 9.83, 21.626], [10.762, 3.331, 23.211], [0.488, 1.819, 19.209], [2.011, 5.996, 22.111], [2.011, 7.435, 23.636], [7.809, 4.769, 13.841], [6.798, 5.403, 15.858], [4.9, 5.993, 15.294], [10.297, 6.842, 15.377], [8.692, 8.599, 19.969], [0.197, 7.205, 13.357], [3.273, 3.043, 14.314], [9.25, 2.231, 15.799], [3.266, 9.838, 11.434], [9.305, 2.719, 13.573], [0.799, 1.793, 14.149], [4.363, 7.253, 13.451], [5.156, 1.887, 13.233], [10.529, 10.505, 18.1], [9.128, 0.73, 12.825], [7.688, 8.789, 17.828], [7.031, 1.144, 17.952], [0.644, 8.826, 16.265], [6.223, 6.275, 12.263], [7.272, 4.188, 19.42], [2.282, 10.83, 15.671], [2.801, 4.838, 15.567]]}, "notes_on_the_results": {"known_limit": "Where our DFT code holds a lanthanide's 4f shell in the core, it uses pslibrary's PAW files with an added f projector. That projector was set by agreement with VASP, so a repeat in VASP isn't wholly independent. "}, "run_times": ["melt and quench of 2 cells with the learned potential PET-MAD, 64 runs (165 atoms): 2,135 to 6,013 s each on 4 vCPUs (AMD EPYC, Intel Xeon).", "r²SCAN relaxation in our DFT code, 128 runs (165 atoms): 300 to 4,334 s each on 16 vCPUs (AMD EPYC, Intel Xeon).", "HSE06 single point in our DFT code, 4 runs (165 atoms): 596 to 1,143 s each on 16 vCPUs (AMD EPYC, Intel Xeon)."]}